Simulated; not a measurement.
{"formula": "Mg5Pd3Zn", "space_group": "P6_3/mcm", "property": "orbital make-up of the electronic states", "method": {"name": "r²SCAN, with Löwdin's projections of the states", "program": "our DFT code", "known_error": "In our tests on 61 crystals, our DFT code and VASP agreed within 0.05 eV on a centre and 1 point on a share nine times in ten, but another choice of orbitals often changes a share by 10 to 60% of itself, and typically moves a centre by 0.1 eV, or by 0.3 for an early metal's d and 0.7 for a metal's p."}, "notes": ["Our DFT code projects the states on free atoms' orbitals, made orthogonal by Löwdin's method, and our own script averages over energy, so counts and shares are approximate.", "A shell's centre is the mean energy of the middle 80% of its filled states, over all its element's atoms, and its marks are the means around their 10% and 90% points. Its count includes its share of the bonds, so a formally empty shell has one too.", "In our tests against measurement (in arXiv:1505.05245 and arXiv:2007.11150), r²SCAN put the d states of Zn and Cd 1.6 to 3.2 eV too high.", "Energies are from the Fermi level, and states are counted down to −12 eV, or −17 for Zn 3d. A shell may have gaps between its marks, so its centre is a mean and needn't be a level. Weight in a distant band can pull a mark far out, and the centre too.", "Densities of states are of both spins, and are converged to about 5%, except beside narrow peaks and in dips. Those at the Fermi level are averaged over about 0.1 eV, so beside a steep edge they take in its tail."], "caution": "Some of these results are doubtful; see the notes after them.", "structure": {"cell": {"a": 7.947, "c": 5.525}, "sites": [["Mg", "4d", "1/3", "2/3", 0], ["Mg", "6g", 0.3044, 0, 0.25], ["Pd", "6g", 0.6379, 0, 0.25], ["Zn", "2b", 0, 0, 0]], "relaxed_in": "r²SCAN", "starting_structure": "a calculated one from the Alexandria database"}, "values": {"filled_shells": {"Pd 4d": {"electrons_per_atom": 9.7, "centre_eV": -3.14, "lower_mark_eV": -4.0, "upper_mark_eV": -2.2}, "Zn 3d": {"electrons_per_atom": 10.0, "centre_eV": -7.61, "lower_mark_eV": -7.8, "upper_mark_eV": -7.4}}, "states_at_the_fermi_level_per_eV_per_atom": 0.38, "mean_states_per_eV_per_atom_in_ranges_from_the_fermi_level": {"−1.5 to 0 eV": 0.36, "−0.3 to 0 eV": 0.4, "0 to 0.3 eV": 0.3, "0 to 1.5 eV": 0.26}, "shares_at_the_fermi_level_percent": {"Pd 4d": 13, "the rest": 87}, "states_at_the_fermi_level_per_eV_per_atom_of_its_element": {"Pd 4d": 0.15, "Zn 3d": 0.006}}, "ground_state": {"method": "r²SCAN", "program": "our DFT code", "energy_above_hull_meV_per_atom": 76, "magnetic_order": "none"}, "notes_on_the_results": {"notes": ["Within 1.5 eV of the Fermi level the density of states, per eV and atom and averaged over about 0.1 eV, is highest (0.47) at the lower end of that range. Within 1.5 eV of the Fermi level it is lowest (0.20) at +1.35 eV.", "The rest of the states lies in shells that aren't named, such as most elements' outer s, or in no orbital, as between the atoms. At the Fermi level it is so large that the named shells are a poor description. Most metals' empty p shells aren't projected on, so their neighbours' counts and shares take in part of that weight."]}, "run_times": {"this_property": ["Our DFT code, r²SCAN single point with density of states (18 atoms, 175 k-points, 1,200-point k-mesh for the density of states): 42 s on 16 vCPUs (Intel Xeon)."]}}